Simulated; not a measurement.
{"material": "Cmcm SrSn(010) on P2₁3 PtAl(110)", "family": "joints between two conductors", "design": {"substrate": "PtAl", "film": "SrSn", "fit": 1}, "method": "One abrupt interface between two stoichiometric slabs in vacuum, at 0 K, with the film strained to the substrate. Indices are on the axes of each space group's standard setting. Each crystal was relaxed beforehand in r²SCAN+rVV10 in VASP. The learned potential PET-MAD ranked its faces and endings, and with D3 chose the arrangement, and but for magnetic metals and some other magnets set the film's thinning and inner displacements and each slab's far face, which DFT holds as they are. r²SCAN+rVV10 in our DFT code (PAW, 480 eV, dipole correction) relaxed up to 6 Å on each side of the interface, and the same atoms of each slab alone, for up to three pairs of endings. The values are those of the pair with the highest work of separation less the cost of its two cuts, which is the potential's less what the bare slabs gain in DFT.", "check_against_measurements": {"summary": "The works were compared with published values for 30 pairs. The 6 pairs of solid elements, whose values rest on estimated surface energies, were 0.27 J/m² off (root mean square), but the 24 of a metal on a carbide, nitride or boride, mostly measured as liquid drops and then raised by 28% (the median by which the solid metals' calculated surface energies exceed their liquids' measured surface tensions), were 1.3 J/m² too high on average, and their differences hardly beat predicting none (1.15 against 1.26 J/m²). The work functions of 41 faces, nearly all of elements, were 0.31 eV off, and 0.11 eV too low on average. Works between other compounds, and the distance, are unchecked. About a fifth of the library was added after this comparison: most of its magnets, ordered alloys and semimetals, every crystal of over 24 atoms, and those with Pr, Nd or a noble gas.", "properties": {"work of separation": {"bar": "missed, with an error in a change of 1.18 J/m², against a bar of 0.45 and 1.44 for predicting no change", "least_change_taken_as_resolved": "1.45 J/m²"}, "contact potential": {"bar": "missed, with an error in a change of 0.41 eV, against a bar of 0.30 and 0.82 for predicting no change", "least_change_taken_as_resolved": "0.45 eV"}}}, "warnings": ["Nothing tests how far the two crystals would react in time, or whether this interface could be grown. Other faces, endings or oxygen contents can give very different values."], "substrate": {"formula": "PtAl", "space_group": "P2_13", "lattice_lengths_A": [4.869, 4.869, 4.869], "face": "(110)", "cells_in_the_ending": 1, "outer_planes_before_relaxing": "PtAl, Pt at 0.7 Å, Pt at 1.1 Å, PtAl at 1.7 Å", "on_the_relaxed_bare_face": "each element's outermost atom lies at a depth of 0.0 Å for Al and 0.2 Å for Pt", "bare_work_function_eV": 4.85}, "film": {"formula": "SrSn", "space_group": "Cmcm", "lattice_lengths_A": [5.071, 12.067, 4.5], "face": "(010)", "cells_in_the_ending": 1, "outer_planes_before_relaxing": "Sr, Sn at 0.7 Å, Sn at 2.6 Å", "on_the_relaxed_bare_face": "each element's outermost atom lies at a depth of 0.0 Å for Sr and 0.6 Å for Sn", "note": "The lattice lengths are the unstrained crystal's, and the bare levels the strained film's.", "bare_work_function_eV": 2.09}, "fit": "3 cells of SrSn(010) on 2 of PtAl(110), with [100] along [001], in 67.1 Å² and 88 atoms; the film is strained by +2.0% and −4.0% in the plane and +0.6% along its normal", "values": {"work_of_separation_J_per_m2": 1.85, "shortest_distance_across_A": 2.71, "contact_potential_eV": -2.77}, "standard_errors": {"work_of_separation_J_per_m2": 0.12, "contact_potential_eV": 0.06, "shortest_distance_across_A": 0.05}, "definitions": {"work_of_separation_J_per_m2": "The energy to part the interface into two relaxed slabs, with the film still strained.", "shortest_distance_across_A": "The shortest distance between an atom of the substrate and one of the film.", "contact_potential_eV": "The film's work function less the substrate's, on the bare faces that join.", "standard_errors": "Rough allowances for tied endings, a field in a slab, charge in r²SCAN's bands or a semimetal's gap on the k-mesh. They aren't statistical, and leave out the method's own error."}, "search": ["the learned potential PET-MAD, with D3's dispersion, relaxed 30 placings of 3 pairs of endings, and has a work of separation of 1.87 J/m² for this one", "PtAl ends, before relaxing and in one cell of its face, in PtAl, Pt at 0.7 Å, Pt at 1.1 Å, PtAl at 1.7 Å", "SrSn ends, before relaxing and in one cell of its face, in Sr, Sn at 0.7 Å, Sn at 2.6 Å"], "other_endings": ["in the same DFT with PtAl ending in Pt, PtAl at 0.7 Å, Al at 1.3 Å, Al at 1.7 Å, which ranks 0.01 J/m² behind: contact potential −2.82 eV and work of separation 1.74 J/m², with a bare work function of 4.91 eV for PtAl and Sn–Pt nearest across (its joined cell's furthest atom, of Sn, moved 0.50 Å)", "in the same DFT with PtAl ending in Al, PtAl at 0.6 Å, Pt at 1.3 Å, Pt at 1.7 Å, which ranks 0.03 J/m² behind: contact potential −2.64 eV and work of separation 1.61 J/m², with a bare work function of 4.73 eV for PtAl and Sn–Al nearest across (its joined cell's furthest atom, of Sr, moved 0.64 Å)", "another pair of endings ties with the first, in this ranking or in the potential's alone, so its values could have come first"], "bonding": "shortest distance across 2.71 Å (Sn–Pt, the film's atom first); contacts within 1.17 times their covalent radii and 0.7 Å of both atoms' shortest: Sn–Pt 3.0 per nm² at 2.71–2.80 Å, Sn–Al 1.5 per nm² at 2.94 Å, Sr–Pt 11.9 per nm² at 3.01–3.64 Å, Sr–Al 6.0 per nm² at 3.05–3.55 Å", "structure": {"cell_A": [[4.869, 0.0, 0.0], [0.0, 13.772, 0.0], [0.0, 0.0, 38.4]], "symbols": "Al Al Pt Al Pt Pt Pt Al Al Al Pt Al Pt Pt Pt Al Al Al Pt Al Pt Pt Pt Al Al Al Pt Al Pt Pt Pt Al Al Al Pt Al Pt Pt Pt Al Al Al Pt Al Pt Pt Pt Al Al Al Pt Al Pt Pt Pt Al Al Al Pt Al Pt Pt Pt Al Sr Sn Sn Sr Sr Sn Sn Sr Sr Sn Sn Sr Sr Sn Sn Sr Sr Sn Sn Sr Sr Sn Sn Sr", "substrate_atoms": 64, "positions_from_the_learned_potential_A": [[0.18, 1.62, 7.23], [2.87, 13.7, 7.55], [0.45, 6.19, 8.02], [1.9, 4.1, 8.15], [4.3, 3.48, 8.59], [1.96, 1.75, 9.11], [2.9, 5.83, 9.87], [4.38, 1.11, 9.86], [0.44, 5.16, 10.47], [2.92, 3.44, 10.86], [0.47, 2.8, 11.53], [1.96, 0.66, 11.54], [4.4, 0.01, 12.2], [1.97, 5.16, 12.59], [2.9, 2.38, 13.25], [4.41, 4.52, 13.25], [0.46, 1.72, 13.9], [2.89, 0.0, 14.32], [0.47, 6.24, 14.96], [1.97, 4.1, 14.95], [4.41, 3.45, 15.59], [1.97, 1.71, 15.99], [2.92, 5.85, 16.63], [4.4, 1.06, 16.67], [0.47, 5.21, 17.31], [2.92, 3.42, 17.66], [0.53, 2.76, 18.32], [1.93, 0.65, 18.44], [4.32, 0.11, 19.03], [1.97, 5.12, 19.32], [3.04, 2.45, 19.97], [4.45, 4.47, 19.92], [0.18, 8.51, 7.23], [2.87, 6.82, 7.55], [0.45, 13.08, 8.02], [1.9, 10.98, 8.15], [4.3, 10.37, 8.59], [1.96, 8.64, 9.11], [2.9, 12.71, 9.87], [4.38, 7.99, 9.86], [0.44, 12.04, 10.47], [2.92, 10.33, 10.86], [0.47, 9.69, 11.53], [1.96, 7.54, 11.54], [4.4, 6.9, 12.2], [1.97, 12.05, 12.59], [2.9, 9.26, 13.25], [4.41, 11.4, 13.25], [0.46, 8.61, 13.9], [2.89, 6.89, 14.32], [0.46, 13.1, 14.96], [1.96, 10.96, 14.98], [4.39, 10.32, 15.63], [1.96, 8.6, 16.07], [2.89, 12.68, 16.65], [4.41, 7.97, 16.75], [0.44, 12.05, 17.33], [2.85, 10.29, 17.83], [0.47, 9.64, 18.47], [1.96, 7.55, 18.6], [4.38, 6.85, 19.12], [1.77, 12.13, 19.43], [3.23, 9.21, 20.21], [4.15, 11.58, 19.93], [3.45, 3.69, 31.17], [1.02, 5.99, 30.61], [1.02, 3.69, 28.68], [3.45, 5.98, 27.95], [1.01, 3.67, 25.1], [3.45, 5.95, 24.45], [3.33, 3.67, 22.48], [1.14, 6.44, 21.87], [3.45, 8.28, 31.17], [1.02, 10.58, 30.61], [1.02, 8.28, 28.68], [3.45, 10.57, 27.95], [1.02, 8.27, 25.31], [3.45, 10.63, 24.68], [3.55, 8.43, 22.82], [1.11, 10.42, 22.03], [3.45, 12.87, 31.17], [1.02, 1.4, 30.61], [1.02, 12.87, 28.68], [3.45, 1.39, 27.95], [1.02, 12.93, 25.19], [3.46, 1.4, 24.4], [3.37, 12.76, 22.59], [0.81, 1.25, 21.59]], "relaxed_positions_A": [[0.18, 1.62, 7.23], [2.87, 13.7, 7.55], [0.45, 6.19, 8.02], [1.9, 4.1, 8.15], [4.3, 3.48, 8.59], [1.96, 1.75, 9.11], [2.9, 5.83, 9.87], [4.38, 1.11, 9.86], [0.44, 5.16, 10.47], [2.92, 3.44, 10.86], [0.47, 2.8, 11.53], [1.96, 0.66, 11.54], [4.4, 0.01, 12.2], [1.97, 5.16, 12.59], [2.9, 2.38, 13.25], [4.41, 4.52, 13.25], [0.46, 1.72, 13.9], [2.89, 0.0, 14.32], [0.46, 6.24, 14.95], [1.98, 4.09, 14.95], [4.43, 3.43, 15.58], [1.97, 1.7, 16.03], [2.9, 5.83, 16.64], [4.4, 1.06, 16.66], [0.46, 5.2, 17.3], [2.91, 3.44, 17.67], [0.51, 2.77, 18.35], [1.9, 0.66, 18.44], [4.27, 0.09, 19.03], [1.95, 5.11, 19.33], [3.04, 2.44, 19.99], [4.42, 4.49, 19.94], [0.18, 8.51, 7.23], [2.87, 6.82, 7.55], [0.45, 13.08, 8.02], [1.9, 10.98, 8.15], [4.3, 10.37, 8.59], [1.96, 8.64, 9.11], [2.9, 12.71, 9.87], [4.38, 7.99, 9.86], [0.44, 12.04, 10.47], [2.92, 10.33, 10.86], [0.47, 9.69, 11.53], [1.96, 7.54, 11.54], [4.4, 6.9, 12.2], [1.97, 12.05, 12.59], [2.9, 9.26, 13.25], [4.41, 11.4, 13.25], [0.46, 8.61, 13.9], [2.89, 6.89, 14.32], [0.46, 13.11, 14.95], [1.95, 10.94, 14.97], [4.39, 10.3, 15.61], [1.96, 8.58, 16.1], [2.87, 12.67, 16.65], [4.4, 7.96, 16.74], [0.41, 12.03, 17.3], [2.83, 10.28, 17.83], [0.44, 9.65, 18.45], [1.97, 7.55, 18.6], [4.38, 6.84, 19.11], [1.76, 12.11, 19.39], [3.28, 9.18, 20.27], [4.13, 11.54, 19.89], [3.46, 3.75, 31.29], [1.03, 6.04, 30.74], [1.03, 3.74, 28.81], [3.46, 6.04, 28.08], [1.02, 3.75, 25.17], [3.46, 6.01, 24.48], [3.26, 3.65, 22.5], [1.15, 6.5, 21.89], [3.46, 8.34, 31.29], [1.03, 10.63, 30.74], [1.03, 8.33, 28.81], [3.46, 10.63, 28.08], [1.05, 8.3, 25.37], [3.47, 10.66, 24.82], [3.58, 8.51, 22.87], [1.16, 10.57, 22.08], [3.46, 12.93, 31.29], [1.03, 1.45, 30.74], [1.03, 12.92, 28.81], [3.46, 1.45, 28.08], [1.04, 12.99, 25.35], [3.48, 1.47, 24.6], [3.43, 12.84, 22.86], [0.82, 1.21, 21.61]], "largest_force_eV_per_A": 0.019}, "run_times": ["structure search with the learned potential PET-MAD and D3 (88 atoms): 189 s on 16 vCPUs (AMD EPYC).", "r²SCAN+rVV10 relaxation of a slab in our DFT code, 6 runs (64 to 88 atoms): 53 to 264 s each on 16 vCPUs (AMD EPYC).", "r²SCAN+rVV10 single point of a slab in our DFT code, 6 runs (64 to 88 atoms): 52 to 132 s each on 16 vCPUs (AMD EPYC).", "r²SCAN+rVV10 relaxation of a slab in our DFT code (24 atoms): 59 s on 16 vCPUs (AMD EPYC).", "r²SCAN+rVV10 single point of a slab in our DFT code (24 atoms): 59 s on 16 vCPUs (AMD EPYC)."]}